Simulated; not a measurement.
{"formula": "FrCuZrSe3", "space_group": "Cmcm", "property": "electric field gradients and quadrupole couplings", "method": {"name": "r²SCAN+rVV10", "program": "dft", "known_error": "In our tests on 74 crystals, 83 quadrupole couplings of various elements lay typically 10% from the measured ones, and within 25% four times in five, though small ones can be far off."}, "notes": ["The gradients are for atoms at rest. Vzz is the tensor's principal value of largest size. A coupling is the size of eQVzz/h, for the isotope's tabulated quadrupole moment Q (Stone, IAEA, INDC(NDS)-0833, 2021). A site's number counts its element's sites in the structure's order.", "We haven't compared a gradient at Fr with measurement, so the known error doesn't cover it.", "The values leave out spin–orbit coupling.", "The remaining notes are on the crystal's structure and ground state.", "Nearly all the compounds of Fr from which the hull is built are copies of like elements' compounds, so a missing competing phase is likelier than usual.", "r²SCAN+rVV10 puts Cu's and Ag's filled d levels too high, so such a compound's gap is typically 0.6 to 1.1 eV too narrow, and can close."], "caution": "Some of these results are doubtful; see the notes after them.", "structure": {"cell": {"a": 3.915, "b": 16.223, "c": 10.218}, "sites": [["Fr", "4c", 0, 0.256, 0.25], ["Cu", "4c", 0, 0.5331, 0.25], ["Zr", "4a", 0, 0, 0], ["Se", "4c", 0, 0.9432, 0.25], ["Se", "8f", 0, 0.3882, 0.5512]], "relaxed_in": "r²SCAN+rVV10", "starting_structure": "a guess, made by putting other elements into another crystal's structure, with its cell estimated from like compounds, by learned potentials and a fit to DFT's volumes"}, "values": {"sites": {"Fr": {"Vzz_1e21_V_per_m2": 19.2, "asymmetry": 0.85}, "Cu": {"Vzz_1e21_V_per_m2": 1.14, "asymmetry": 0.32, "Vzz_axis": "along c", "isotope": "63Cu", "quadrupole_coupling_size_MHz": 6.06, "highest_NQR_line_MHz": 3.08}, "Zr": {"Vzz_1e21_V_per_m2": 2.0, "asymmetry": 0.67, "isotope": "91Zr", "quadrupole_coupling_size_MHz": 8.53, "highest_NQR_line_MHz": 2.38}, "Se1": {"Vzz_1e21_V_per_m2": 3.75, "asymmetry": 0.26}, "Se2": {"Vzz_1e21_V_per_m2": 6.04, "asymmetry": 0.46}}}, "ground_state": {"method": "r²SCAN+rVV10", "program": "dft", "energy_above_hull_meV_per_atom": 0, "magnetic_order": "none"}, "notes_on_the_results": {"notes": ["By Löwdin's projections, Cu's d orbitals hold 9.75 electrons, and dxy + dx²−y² − (dxz + dyz)/2 − dz² is +0.05, with z along the axis of Vzz. These counts move charge from anions to cations, so they compare only between sites with like neighbours, and to about 0.03 electron. A positive imbalance makes Vzz more positive, but uneven p orbitals, which aren't counted, often outweigh it.", "Where the asymmetry is near 1, Vzz's sign and axis say little."]}, "run_times": {"this_property": ["r²SCAN+rVV10 single point with electric field gradients (12 atoms, 120 k-points): 67 s on 4 vCPUs (Intel Xeon).", "r²SCAN+rVV10 single point (12 atoms, 120 k-points): 58 s on 4 vCPUs (Intel Xeon).", "Together these used 8.3 vCPU-minutes."]}}